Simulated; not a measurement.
{"title": "Diffusion of Mn through IrAl, by Ir vacancies", "series": ["Guests in IrAl, on the Ir site", "Mn in intermetallic compounds, on a host atom's site"], "method": "Plane-wave PAW DFT in our DFT code, in a neutral periodic cell of the ideal crystal, of fixed size, at 0 K, with no zero-point energy or spin–orbit coupling. The learned potential PET-OMat-S 1.0 proposed starting structures, and gives none of the values. r²SCAN relaxed them with quicker settings: a 2×2×2 k-mesh, a smearing of 0.2 eV, coarser grids, larger cores for a host's late metals, and plane waves that fade out around 390 eV. r²SCAN's energies are single points at those structures, on a 5×5×5 mesh (interpolated from a coarser one) with that cutoff at 570 eV and a search for lower electronic and magnetic states, and are extrapolated from a smearing of 0.1 eV to none. PBEsol, RPBE and optB86b-vdW gave single points on the coarse mesh, with spin only where r²SCAN has moments and with those structures stretched to each one's own lattice, and take r²SCAN's correction for the mesh.", "search": "The potential found 6 forms and tried 32 paths between them. r²SCAN then made 7 relaxations, screened the saddles that could matter by single points, and made 3 climbing-image elastic bands, from bent starts. No saddle's vibrations were calculated. The search allows one vacancy, within 5.4 Å of the guest, and at most one host atom on a wrong site, so it leaves out clusters of vacancies. This is diffusion through the perfect lattice, while in a real film grain boundaries are often much faster.", "definitions": "The migration barrier is the highest saddle of the lowest path found on which the guest can travel without end, over the defect's lowest form. The pair has to travel as a whole, so the vacancy must also get round the guest, or leave it and come back. A binding energy is positive where the two attract. The activation energies are the highest saddle over the lone guest on its site, with and without the cost of making the vacancy, and hold at low temperature while few guests are paired. But where a vacancy costs less than the binding energy, most guests on these sites are paired in equilibrium, so the one with equilibrium vacancies counts from the pair, and equals the migration barrier. Clusters aren't allowed for. A guest that prefers another sort of site has to pay that difference too. A removed host atom joins its own pure element (face-centred cubic Ir; face-centred cubic Al), so energies for different sites aren't for one equilibrium. A relaxation volume is by how much the defect would swell a free crystal, and directions are on the conventional cell's three axes.", "known_errors": "Against measurements, the main method's activation energies with equilibrium vacancies, taken at a pure element's chemical potential or midway between the two and not at these records' narrower limits, were 51% off on average (2.25 eV, and at worst 101% too high, for Mo in MoSi₂) for 10 cases in TiC, ZrC, NbC, NiAl, MoSi₂, TiSi₂, CoSi₂ and TiN, and 9 were too high. That misses our mark for the values. The other functionals erred alike. The cell's size and the search's limits explain a part. The rest, which wasn't tested, is probably that real samples are off stoichiometry, and diffuse by clusters of defects or along boundaries. So diffusion in a real film may be many decades faster. The barrier wasn't checked apart from the other terms. In tests, a final mesh 1.6 times as dense moved 9 barriers by 0.01 eV on average (0.4% of their size, and 0.03 eV at most), and 21 vacancies' formation energies by 0.03 eV on average (1.4% of their size, and 0.13 eV at most). Cells of twice the size moved 14 barriers by 0.09 eV on average (3.0% of their size, and 0.39 eV at most), and 12 vacancies' formation energies by 0.07 eV on average (2.3% of their size, and 0.29 eV at most). VASP in our DFT code's place moved 7 barriers by 0.01 eV on average (0.3% of their size, and 0.02 eV at most), and 4 vacancies' formation energies by 0.01 eV on average (0.3% of their size, and 0.02 eV at most). The search can miss a lower path or form. Of 53 routes that a test searched again, twice as hard and with other potentials, 4 ended with a saddle or a resting form over 0.1 eV lower, and 2 with one that much higher, by up to 23% of the barrier. Binding energies are less sure in proportion. The denser mesh moved 7 of them by 0.03 eV on average (9% of their size, and 0.06 eV at most), and the larger cells moved 10 by 0.04 eV (10%, and 0.14 eV at most).", "doubts": ["Some of these results are doubtful; see the notes after them."], "host": {"name": "IrAl", "structure": "CsCl type", "space_group": "Pm-3m (221)", "r²SCAN lattice constants, Å": [2.994, 2.994, 2.994], "r²SCAN bulk modulus, GPa": 250, "supercell": "108 sites, at least 12.7 Å from their images", "formation energy, eV per atom": {"r²SCAN": -1.04, "PBEsol": -0.93, "RPBE": -0.92, "optB86b-vdW": -0.93}, "r²SCAN mean Bader charges, e": {"Ir": -2.33, "Al": 2.33}}, "values": {"migration barrier, eV": {"r²SCAN": 4.87, "PBEsol": 4.63, "RPBE": 4.28, "optB86b-vdW": 4.39}, "vacancy's formation energy, eV": {"against pure Ir": {"r²SCAN": 0.61, "PBEsol": 0.62, "RPBE": 0.56, "optB86b-vdW": 0.57}}, "binding energy of the lowest pair, eV": {"r²SCAN": -0.27, "PBEsol": -0.21, "RPBE": -0.18, "optB86b-vdW": -0.19}, "activation energy at a fixed concentration of vacancies, eV": {"r²SCAN": 5.15, "PBEsol": 4.84, "RPBE": 4.46, "optB86b-vdW": 4.58}, "r²SCAN binding energy of a pair 5.19 Å apart, eV": -0.3, "the path's highest hop that moves the guest": {"in which": "an atom of Al moves 2.42 Å and the guest moves 2.42 Å", "its top over the lowest pair, eV": {"r²SCAN": 2.32, "PBEsol": 3.14, "RPBE": 2.61, "optB86b-vdW": 3.06}}, "directions": "That barrier is for travel in all three dimensions.", "agreement": "r²SCAN, PBEsol, RPBE and optB86b-vdW put the migration barrier from 4.28 to 4.87 eV, a spread of 12% of r²SCAN's value."}, "rates": {"about": "Each is log₁₀ of a rate in s⁻¹, as ν exp(−E/kT) with that functional's energy. ν is 3.6 THz, the frequency in a sine-shaped well of the limiting hop's r²SCAN height, length and mass. That leaves out the entropy and the number of equivalent hops, which can add two or more decades, and an error of 0.1 eV is 0.75 decades at 400 °C.", "one pair's passages over the highest saddle": {"100 °C": {"r²SCAN": -53.2, "PBEsol": -49.9, "RPBE": -45.2, "optB86b-vdW": -46.7}, "400 °C": {"r²SCAN": -23.9, "PBEsol": -22.1, "RPBE": -19.5, "optB86b-vdW": -20.3}, "800 °C": {"r²SCAN": -10.3, "PBEsol": -9.2, "RPBE": -7.5, "optB86b-vdW": -8.1}}}, "the lowest form, in r²SCAN": {"form": "The guest is on a site of Ir, 0.01 Å from its centre. Empty site: Ir (4.2 Å from the guest).", "guest's nearest atoms' distances, Å": {"Al": [2.51, 2.51, 2.51, 2.51, 2.52, 2.52, 2.56, 2.56], "Ir": [3.01, 3.01, 3.01, 3.01, 3.02, 3.02]}, "guest's Bader charge, e": -1.05, "guest's Bader volume, Å³": 15.8, "guest's moment, μB": 0.0, "relaxation volume, Å³": -8.8, "atoms around the guest (x y z from it, Å)": "Al 1.45 1.45 -1.45; Al -1.45 1.45 1.45; Al 1.45 -1.45 -1.45; Al -1.45 -1.45 1.45; Al -1.46 1.45 -1.46; Al -1.46 -1.45 -1.46; Al 1.51 1.39 1.51; Al 1.51 -1.40 1.51; Ir 0.00 3.01 0.00; Ir 0.00 -3.01 0.00; Ir 3.01 0.00 -0.03; Ir -0.03 0.00 3.01; Ir -0.01 0.00 -3.02; Ir -3.02 0.00 -0.01"}, "the highest saddle, in r²SCAN": {"on a hop in which": "an atom of Ir moves 3.04 Å", "that atom's nearest atoms' distances, Å": {"Al": [2.2, 2.32, 2.35, 2.51]}, "guest's nearest atoms' distances, Å": {"Al": [2.25, 2.44, 2.5, 2.5, 2.51, 2.59, 2.59, 2.62]}, "guest's Bader charge, e": -1.32, "guest's Bader volume, Å³": 16.3, "guest's moment, μB": 0.0, "relaxation volume, Å³": -1.6, "atoms around the guest (x y z from it, Å)": "Al -1.21 1.47 1.19; Al 1.40 -1.43 -1.40; Al 1.38 -1.40 1.55; Al -1.56 -1.40 -1.37; Al 1.41 1.52 -1.41; Al 1.43 1.52 1.52; Al -1.53 1.52 -1.44; Al -1.60 -1.30 1.61; Ir -0.10 -2.93 0.10; Ir -0.08 0.05 -2.94; Ir 2.94 0.05 0.08; Ir -3.09 0.09 0.07; Ir -0.06 0.09 3.09; Ir -0.01 3.13 0.01"}, "path": {"about": "Energies here are r²SCAN's with the quicker settings, over form A, which is the lowest with the final ones. These hops can be repeated without end, and each round advances the guest by 2.12 Å along [1 -1 0] on average.", "forms": {"A": {"energy, eV": 0.0, "form": "The guest is on a site of Ir, 0.01 Å from its centre. Empty site: Ir (4.2 Å from the guest)."}, "B": {"energy, eV": 0.02, "form": "The guest is on a site of Ir, 0.01 Å from its centre. Empty site: Ir (5.2 Å from the guest)."}, "C": {"energy, eV": 1.47, "form": "The guest is on a site of Al, 0.17 Å from its centre. Empty or shared site: Ir (2.4 Å from the guest). An atom of Al (2.6 Å from the guest) stands on a site of Ir."}}, "hops": [{"from": "A", "to": "B", "in which": "an atom of Ir moves 3.04 Å", "top, eV": 4.87}, {"from": "B", "to": "A", "in which": "an atom of Ir moves 3.04 Å", "top, eV": 4.87}, {"from": "A", "to": "C", "in which": "an atom of Al moves 2.42 Å and the guest moves 2.42 Å", "top, eV": 2.31}, {"from": "C", "to": "C", "in which": "an atom of Al moves 2.32 Å and an atom of Al moves 2.32 Å", "top, eV": 2.52}, {"from": "C", "to": "A", "in which": "an atom of Al moves 2.42 Å and the guest moves 2.42 Å", "top, eV": 2.31}]}, "notes_on_the_results": {"doubts": ["In r²SCAN this ideal crystal would gain by forming vacancies at any chemical potentials, so a real one probably differs from it, and nothing is given for an equilibrium.", "In r²SCAN the guest and a vacancy on the Ir sites still repel by 0.30 eV when 5.19 Å apart. If that comes from the cell's size, that site's solution, binding and activation energies are off by up to as much.", "A host atom's hop limits the path, and atoms can take wrong sites well under its top. Cycles with two host atoms on wrong sites weren't tried, so the barrier is an upper bound."]}, "run_times": ["r²SCAN relaxation of the perfect supercell, in our DFT code (108 atoms): 48 s on 16 vCPUs (AMD EPYC).", "r²SCAN single points at the full cutoff, on the fine mesh with a search for lower electronic states, and on the coarse mesh, in our DFT code, 7 runs (107 to 108 atoms): 31 to 44 s each on one H100.", "single points in PBEsol, RPBE, optB86b-vdW, in our DFT code, 4 runs (107 to 108 atoms): 11 to 40 s each on one H100.", "relaxations of a reference crystal or molecule in each functional, in our DFT code, 8 runs (1 to 2 atoms): 6 to 145 s each on 8 vCPUs (AMD EPYC, Intel Xeon).", "a search for forms and paths with the learned potential PET-OMat-S 1.0, which only proposes structures (107 atoms): 488 s on 8 vCPUs (AMD EPYC).", "a stretch of the search for the lowest path, which is many r²SCAN relaxations and elastic bands, in our DFT code (107 atoms): 122 s on one H100.", "a search for single sites' forms with the learned potential PET-OMat-S 1.0, which only proposes structures, 2 runs (107 to 108 atoms): 51 to 259 s each on 4 vCPUs (AMD EPYC, Intel Xeon).", "r²SCAN relaxations of one site, in our DFT code, 2 runs (107 to 108 atoms): 35 to 70 s each on 8 vCPUs (AMD EPYC)."]}